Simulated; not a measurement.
{"reaction": "SiH3Et → SiH4 + C2H4", "what": "β-Hydride elimination from Et in ethylsilane, in the gas", "ligands": {"Et": "ethyl"}, "about": "Each species is calculated as one uncharged molecule in vacuum, in its lowest form found, whatever its form in a real solid, liquid or vapour. Molecules are chosen to fill series, and some have never been made.", "series": ["β-Hydride elimination from Et in MH3Et, in the gas", "β-Hydride elimination from X in SiH3X, in the gas", "β-Hydride elimination from Et in SiEtZ3, in the gas"], "method": {"program": "The DFT code, in Gaussian basis sets, with all electrons and scalar relativity (X2C).", "structures": "Shapes, conformers and spins were searched with the learned potential OrbMol-v2. The lowest few of each spin were then relaxed in PBE0-D3(BJ), which also gave the harmonic vibrations. That used x2c-TZVPPall on C and H, and the energies' basis on other atoms.", "energies": "Single points on those structures, each with a search for lower electronic states, in x2c-TZVPPall (quadruple zeta from K on) with added diffuse functions, and with no counterpoise correction. Open shells are unrestricted, and so is a singlet where that lowers it. Each species has the spin that is lowest in ωB97M-V, which is the main method. ωB97M(2) is a double hybrid.", "CCSD(T)": "On restricted Hartree–Fock orbitals, in x2c-TZVPPall, plus MP2's change on going to x2c-QZVPPall with added diffuse functions. Hf to Hg instead have cc-pwCVTZ-PP and cc-pwCVQZ-PP, with core potentials. The valence is correlated, with any shells just under it, and the rest is frozen. It isn't extrapolated to a complete basis.", "thermal_terms": "An ideal gas at 1 bar, of rigid rotors with PBE0-D3(BJ)'s unscaled harmonic vibrations. The entropy of modes under about 100 cm⁻¹ is damped by Grimme's formula. Only one conformer counts, so entropies and free energies of floppy molecules are rough. All the methods share these terms, and the spin–orbit shift.", "charges_and_bond_orders": "Intrinsic charges and spin populations come from the DFT code's own form of intrinsic atomic orbitals, and bond orders are Wiberg–Mayer indices in similar orbitals.", "spin_orbit_coupling": "Only degenerate radicals' first-order lowering is counted, from their PBE0 orbitals, or for a free atom from the DFT code's built-in PBE atom."}, "check_against_measurements": "This kind of step is unchecked, as the check had no such case. On 16 measured enthalpies of reductive elimination (of H2, CH4, SiH4 or a halogen, mostly from groups 13 and 14), ωB97M-V is off by a mean of 11 kJ/mol (3.7%), and passes the marks that were set beforehand.", "check_of_the_search": "Of 139 random reactions that were searched again, with 2.5 times the effort and other random starts, 0 of 263 species and 2 of 32 saddles came out over 4 kJ/mol lower. The largest fall in a barrier was 41 kJ/mol (13%). The reaction enthalpies moved by a mean of 0.1 kJ/mol (0.04%). That leaves out 1 whose repeat hadn't ended.", "products_less_reactants": {"enthalpy_at_298_K_kJ_per_mol": {"ωB97M-V": 123.8, "PBE0-D3(BJ)": 137.8, "r²SCAN-D4": 128.9, "ωB97M(2)": 123.8, "CCSD(T)": 117.6}, "agreement": "The 5 values agree on its sign. They span 20 kJ/mol, or 16% of ωB97M-V's.", "its_parts_kJ_per_mol": {"ωB97M-V electronic energy": 139.7, "spin–orbit shift": 0.0, "PBE0-D3(BJ) zero-point energy": -20.2, "heating to 298 K": 4.3}, "PBE0-D3(BJ)_entropy_at_298_K_J_per_mol_K": 126, "ωB97M-V_Gibbs_energy_at_1_bar_kJ_per_mol": {"298 K": 86, "500 K": 61, "700 K": 36}, "D3(BJ)_dispersion's_part_of_PBE0's_value_kJ_per_mol": 7.1}, "barrier": {"path": "One step, in the reactant's spin, in which a hydrogen moves from the ligand's β carbon to the centre, through a four-membered ring. No other mechanism was searched, and one may be faster.", "search": "It's the lowest found in 16 tries with the learned potential OrbMol-v2, refined in PBE0-D3(BJ). It was followed downhill to both sides in PBE0-D3(BJ) too.", "check_against_measurements": "This reaction counts as unchecked, as the check had too few cases like it. A check on 9 measured activation energies (of β-hydride elimination from alkyls of B, Al and Ga, and of the decay of SiH4, Si2H6 and GeH4) missed its marks, as only 5 gave a saddle in PBE0. With ωB97M-V added for such saddles, 9 of the same cases give one, and ωB97M-V is off by a mean of 10 kJ/mol (6.3%), and most on Si2H6, whose saddle lies under its products. Its changes between like molecules are 83% off, and too few are clear for a verdict.", "from_the_separate_reactants_to_the_saddle_without_tunnelling": {"enthalpy_at_298_K_kJ_per_mol": {"ωB97M-V": 329.9, "PBE0-D3(BJ)": 319.9, "r²SCAN-D4": 311.8, "ωB97M(2)": 338.8, "CCSD(T)": 335.4}, "agreement": "The 5 values agree on its sign. They span 27 kJ/mol, or 8% of ωB97M-V's.", "its_parts_kJ_per_mol": {"ωB97M-V electronic energy": 343.4, "spin–orbit shift": 0.0, "PBE0-D3(BJ) zero-point energy": -11.7, "heating to 298 K": -1.8}, "PBE0-D3(BJ)_entropy_at_298_K_J_per_mol_K": -14, "ωB97M-V_Gibbs_energy_at_1_bar_kJ_per_mol": {"298 K": 334, "500 K": 337, "700 K": 340}, "D3(BJ)_dispersion's_part_of_PBE0's_value_kJ_per_mol": -1.1}, "saddle_in_PBE0-D3(BJ)": {"imaginary_wavenumber_cm⁻¹": 1045, "breaking": [{"bond": "C–H", "length_Å": 1.612, "order": 0.31}, {"bond": "Si–C", "length_Å": 2.192, "order": 0.55}], "forming": [{"bond": "Si–H", "length_Å": 1.603, "order": 0.62}], "moving_hydrogen's_intrinsic_charge_e": -0.02, "centre's_intrinsic_charge_e": 0.52, "atoms_Å": "Si 0.000 0.000 0.000; H 0.503 -1.016 -1.009; H -1.406 0.094 -0.500; H 1.212 0.025 0.875; C -0.711 1.717 1.441; C -0.990 0.429 1.908; H 0.034 1.603 0.016; H 0.129 2.269 1.846; H -1.498 2.312 0.992; H -1.997 0.045 1.831; H -0.372 0.002 2.684"}}, "rates": {"method": "Transition-state theory for this one path, with no tunnelling or recrossing. It's capped where the step or its reverse would outrun the collisions of hard spheres 5 Å across. It's the forward rate alone, in the high-pressure limit, so a small molecule at a reactor's pressure can be far slower, and a surface far faster. The rates aren't checked against measurements, and an error of 10 kJ/mol changes one 8-fold at 300 °C. The methods share their entropies, whose error can be tenfold too, and isn't in the spread.", "200 °C": {"log10_of_the_rate_per_s": {"ωB97M-V": -24.2, "PBE0-D3(BJ)": -23.1, "r²SCAN-D4": -22.2, "ωB97M(2)": -25.2, "CCSD(T)": -24.8}, "spread_across_methods_in_powers_of_ten": 3.0, "in_ωB97M-V": {"set_by": "the saddle", "ΔH_kJ_per_mol": 329, "log10_of_the_prefactor_of_exp(−ΔH/RT)_per_s": 12.2}}, "300 °C": {"log10_of_the_rate_per_s": {"ωB97M-V": -17.7, "PBE0-D3(BJ)": -16.8, "r²SCAN-D4": -16.1, "ωB97M(2)": -18.6, "CCSD(T)": -18.2}, "spread_across_methods_in_powers_of_ten": 2.5, "in_ωB97M-V": {"set_by": "the saddle", "ΔH_kJ_per_mol": 329, "log10_of_the_prefactor_of_exp(−ΔH/RT)_per_s": 12.2}}, "400 °C": {"log10_of_the_rate_per_s": {"ωB97M-V": -13.2, "PBE0-D3(BJ)": -12.4, "r²SCAN-D4": -11.8, "ωB97M(2)": -13.9, "CCSD(T)": -13.6}, "spread_across_methods_in_powers_of_ten": 2.1, "in_ωB97M-V": {"set_by": "the saddle", "ΔH_kJ_per_mol": 329, "log10_of_the_prefactor_of_exp(−ΔH/RT)_per_s": 12.3}}}, "species": [{"species": "SiH3Et", "name": "ethylsilane", "formula": "C2H8Si", "spin": "singlet", "starts_relaxed": {"by the learned potential": 16, "by DFT, until clearly higher": 1}, "in_PBE0-D3(BJ)": {"bonds_to_the_centre": [{"ligand": "H", "count": 3, "distances_Å": {"Si–H": 1.488}, "bond_order": 0.96, "relaxed_force_constant_N_per_m": 279, "ligand's_intrinsic_charge_e": -0.12}, {"ligand": "Et", "count": 1, "distances_Å": {"Si–C": 1.876}, "bond_order": 0.94, "relaxed_force_constant_N_per_m": 280, "ligand's_intrinsic_charge_e": -0.25}], "angles_degrees": {"C–Si–H": [110, 111], "H–Si–H": [108]}, "centre's_charge_e": {"intrinsic": 0.64, "Bader": 2.71}, "dipole_moment_D": 0.91, "highest_filled_level_eV": -8.52, "orbital_gap_eV": 8.33, "zero_point_energy_kJ_per_mol": 235.7, "entropy_at_298_K_J_per_mol_K": 298, "strongest_harmonic_infrared_bands_[cm⁻¹,km/mol]": [[927, 214], [947, 87], [2207, 324], [3044, 42], [3115, 53]], "atoms_Å": "Si 0.000 0.000 0.000; H -0.022 -1.481 0.143; H -0.928 0.381 -1.100; H 1.374 0.415 -0.393; C -0.495 2.368 1.500; C -0.503 0.845 1.597; H 0.498 2.746 1.245; H -0.791 2.833 2.443; H -1.184 2.722 0.729; H -1.497 0.484 1.876; H 0.174 0.509 2.389"}}, {"species": "SiH4", "name": "silane", "formula": "H4Si", "spin": "singlet", "starts_relaxed": {"by the learned potential": 16, "by DFT, until clearly higher": 3}, "in_PBE0-D3(BJ)": {"bonds_to_the_centre": [{"ligand": "H", "count": 4, "distances_Å": {"Si–H": 1.484}, "bond_order": 0.98, "relaxed_force_constant_N_per_m": 286, "ligand's_intrinsic_charge_e": -0.11}], "angles_degrees": {"H–Si–H": [109]}, "centre's_charge_e": {"intrinsic": 0.46, "Bader": 2.68}, "dipole_moment_D": 0.0, "highest_filled_level_eV": -9.85, "orbital_gap_eV": 9.75, "zero_point_energy_kJ_per_mol": 81.3, "entropy_at_298_K_J_per_mol_K": 205, "strongest_harmonic_infrared_bands_[cm⁻¹,km/mol]": [[904, 364], [2238, 315]], "atoms_Å": "Si 0.000 0.000 0.000; H -0.189 -1.051 -1.030; H -1.316 0.583 0.359; H 0.622 -0.597 1.207; H 0.883 1.065 -0.537"}}, {"species": "C2H4", "name": "ethylene", "formula": "C2H4", "smiles": "C=C", "spin": "singlet"}], "run_times": ["search over shapes, conformers and spins, with the learned potential OrbMol-v2, 3 runs (5 to 11 atoms): 9 to 23 s each on 4 vCPUs (AMD EPYC).", "PBE0-D3(BJ) relaxations and vibrations, in the DFT code, 3 runs (5 to 11 atoms): 10 to 15 s each on 4 vCPUs (AMD EPYC).", "single points in four functionals, with PBE0's charges and bond orders, in the DFT code, 4 runs (5 to 11 atoms): 12 to 49 s each on 4 vCPUs (AMD EPYC).", "CCSD(T) in a triple-zeta basis, and MP2 in a quadruple-zeta one, in the DFT code, 2 runs (11 atoms): 12 to 16 s each on 8 vCPUs (AMD EPYC).", "CCSD(T) in a triple-zeta basis, and MP2 in a quadruple-zeta one, in the DFT code, 2 runs (5 to 6 atoms): 3 to 5 s each on 4 vCPUs (AMD EPYC).", "search for the saddle point, with the learned potential OrbMol-v2 (11 atoms): 107 s on 4 vCPUs (AMD EPYC).", "PBE0-D3(BJ) saddle search and vibrations, in the DFT code (11 atoms): 89 s on 4 vCPUs (AMD EPYC)."]}